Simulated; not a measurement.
{"defect": "a dangling bond on C, backed by three Si", "passivant": "NH₂", "place": "1.1 Å into the 4H-SiC from interface 2, the C face, (000-1), of 4H-SiC under Al₂O₃", "stack": "Al₂O₃ on 4H-SiC(0001)", "series": ["one dangling bond's passivants (at H172, a dangling bond on C, backed by three Si) in a stack of Al₂O₃ on 4H-SiC(0001), by the passivant", "NH₂ on the dangling bonds in a stack of Al₂O₃ on 4H-SiC(0001)"], "model": "The clean cell has 285 atoms and is 11.1 × 11.1 Å in the plane. It repeats 12 Å of 4H-SiC and 12 Å of amorphous Al₂O₃, with no vacuum. The cell is a periodic stack of 12 Å of 4H-SiC(0001), at its own r²SCAN lattice in the plane, and 12 Å of amorphous Al₂O₃, of about 3.1 g/cm³. The channel's two faces have 13 Si–O, 7 C–Al, 6 C–O, 2 C–H and 2 Si–H bonds. The film has just enough oxygen to close every shell. The learned potentials NEP89 and PET-MAD melted the film and cooled it over about 90 ps, with restraints that kept the faces' chosen bonds, the layers and a small dipole, and kept it from crystallising. It was chosen from several such quenches for a clean gap and a weak field in the channel, in r²SCAN. r²SCAN made and undid 12 defects in it, to let it settle, and relaxed its atoms and its period. A real interface has many local structures, and this is only one model. The disorder of so small a cell leaves a built-in field of about 0.9 V/nm in the film, in HSE06, which shifts its levels with depth.", "method": "Plane-wave PAW DFT in our DFT code, with waves that fade out about a cutoff of 510 eV and end at 561, the one k-point (¼, ¼, ¼) and 0.01 eV of Gaussian smearing. The meta-GGA r²SCAN and the screened hybrid HSE06 each relaxed all the atoms, at a fixed lattice. The learned potential PET-MAD, which knows no charge, relaxed 12 starts of the bare defect and 64 with the passivant, and proposed their forms. Rough neutral single points, and then the relaxed states' orbitals, suggested which charges could be stable with the Fermi level between about -1.6 and 3.2 eV on HSE06's scale below. No charge past ±4 was tried, nor past ±2 in a cell that differs from the clean one only by an O atom or an added H. r²SCAN relaxed the likeliest forms, and any that were built by rule, with the charge +1, 0 or −1 when bare and +2, +1 or 0 with the passivant. In each charge that the passivated one held, it also relaxed any new form among the lowest two that another learned potential found from those forms and 32 or more distortions. For the passivated defect that search had two rounds, whose starts and forms are counted together, repeats included. The second had more and other distortions, and handed up to twice as many forms to r²SCAN. HSE06 relaxed the lowest of them, and further starts. Each charge's lowest state was then solved again with a free spin and a search for lower electronic states. A charge counts only if it stays at the defect, and its periodic images are removed by this study's own solution of Komsa and Pasquarello's model for layered dielectrics. The single points are only of the charges that HSE06 holds. So small a cell can't show a shallow level. A layer's band edges are calculated apart, in the same functional on a k-mesh, and lined up by the potential at its inner atoms. They are the bulk material's, and lack a thin layer's confinement, though a monolayer's are those of the lone sheet. A crystal's have r²SCAN's shift from spin–orbit coupling, which nothing else has, and a glass's lie in the tails of its bands. No energy has vibrations or temperature.", "known_errors": "Against 10 measured activation energies of H₂'s reaction with dangling bonds and of the H's loss, with zero-point terms, HSE06 was 0.35 eV off on average (16% of their size). That missed our marks, but beat predicting no change between like cases. The others' mean misses were: HISS 0.36 eV (17%), r²SCAN 0.39 eV (18%). At the Si and Ge of a channel, its barriers counted from H₂ in the gas were on average 0.33 eV too low (21%), and its energies to free an H atom 0.48 eV too high (18%). Some of the measured barriers count from H₂ dissolved in the oxide, which could move that first error by 0.1 eV (6%) either way. Those are all in Si, SiGe, SiC or SiO₂, and no other material's, passivant's or step's energy was checked. r²SCAN's anharmonic X–H stretches were on average 2.6% from 12 measured ones, some of them on free surfaces. That failed our check, as it did no better between like cases than predicting no change. Against 10 measured levels of dangling bonds at Si and SiC under SiO₂, HSE06 was 0.58 eV off on average (28% of the gap). That failed our check, as it did no better between like cases than predicting no change. On Si its +1/0 levels were on average 0.31 eV too low (28%), and its 0/−1 levels 0.13 eV too high (12%). On SiC those of a C adatom over a second-layer C, which may not be the measured centre, were 2.01 eV too high (62%). On the hollow site, which was tried afterwards, its +1/0 level was 0.43 eV too low (13%), and its 0/−1 level 0.92 eV too high (28%). Against 46 measured levels of main-group defects in bulk crystals, placed in the middle of such stacks' channels, HSE06 gave a value for 43, and was 0.13 eV off on average (7% of the gap). That missed our marks, but beat predicting no change between like cases. Against 24 measured levels of transition metals placed likewise, HSE06 was 0.18 eV off on average (13% of the gap). That passed our check. Against 9 measured levels in insulators, which are less surely assigned, HSE06 gave a value for 7, and was 0.54 eV off on average (8% of the insulator's calculated gap), mostly too low. That missed our marks, but beat predicting no change between like cases. Against 36 measured valence offsets at insulators, HSE06 was 0.73 eV off on average (36% of their size), mostly too low. That missed our marks, but beat predicting no change between like cases. HSE06's isotropic hyperfine couplings were a median of 22% from 9 measured ones. That missed our marks, but beat predicting no change between like cases. This stack's HSE06 barrier for holes from 4H-SiC into amorphous Al₂O₃, at its (0001) face, is 0.25 eV (14%) under one laboratory's measurement. This stack's HSE06 barrier for electrons from 4H-SiC into amorphous Al₂O₃, at its (0001) face, is 0.89 eV (57%) under one laboratory's measurement. A 4×4 k-mesh moved r²SCAN's formation energies of seven defects by up to 0.03 eV (about 1%) in a stack on Si that is 12 Å wide, and a Si vacancy's by 0.18 eV (about 5%) in one of 11 Å. The search for forms had one round unless the method says two, and it can miss a lower one, above all in a glass. After one round, a harder search put some charge over 0.1 eV lower in r²SCAN in 18 of 70 random defects, by 0.55 eV on average (19% of those formation energies) and up to 1.3. After two, a third round did so in 8 of 50 others, by 0.47 eV on average (23% of those formation energies) and up to 1.0. A state with fewer than two unpaired electrons had our DFT code's light search for lower electronic states, and its standard one lowered none of 180 such states. In 139 defects, VASP's r²SCAN levels on the same structures differed by 0.02 eV on average (0.8% of the first layer's HSE06 gap). In 73 cases drawn at random, a wider search from another seed found a passivated form over 0.1 eV lower in r²SCAN for 21, by up to 3.44 eV (74% of its binding energy). In 69 cases, VASP's r²SCAN binding energy on the same structures differed by 0.03 eV on average (0.5%).", "notes": ["The stack was built round an H atom at this site, so a larger passivant may have less room than one that was there as the insulator grew.", "In each charge the search preferred forms in which the passivant stays as a cap on that atom. One with other bonds can be lower.", "In HSE06 the passivant isn't only a cap, as it also bonds to other atoms: in charge 0, Al261. Such a charge's energies aren't those of one bond.", "In HSE06 the conduction band of amorphous Al₂O₃ reaches into the gap of 4H-SiC, to 2.97 eV, so a level or a Fermi level over that lies in that band.", "Bare: At a level outside the gap of 4H-SiC, one of the two charges would in time give its carrier to those bands. It stays at the defect here, since this thin cell's gap is wider or its own atoms hold it.", "With the passivant: Other charges were tried only in r²SCAN, which gave none that HSE06 took up. This cell can't show a shallow level.", "With the passivant: The defect may have further levels in its own layer's wider gap, since a charge whose orbital lies in the bands of 4H-SiC can't be kept on it here.", "With the passivant: In charge 0 it lies 0.2 Å into the amorphous Al₂O₃ from interface 2, the C face, (000-1), of 4H-SiC under Al₂O₃."], "conventions": "Edges, levels and orbitals count from each functional's own valence edge of 4H-SiC, where that layer comes nearest to the bare defect. A built-in field makes that edge vary with depth, which moves any energy that changes the charge. A binding energy is what it takes to remove the passivant, and a reaction energy is negative where passivation gives energy off. An energy at an edge or at mid-gap has the Fermi level there in 4H-SiC, and each defect in its lowest held charge. Atoms keep their numbers in the clean stack, added ones follow those, and z runs across the layers. Each near atom is at its periodic image nearest the defect, so a bond may cross the cell's edge. An IAO charge is an atom's charge in our DFT code's intrinsic atomic orbitals.", "band_edges_eV": {"HSE06": {"4H-SiC": {"valence": 0.0, "conduction": 3.13}, "amorphous Al₂O₃": {"valence": -2.47, "conduction": 2.97}}, "HISS": {"4H-SiC": {"valence": 0.0, "conduction": 3.67}, "amorphous Al₂O₃": {"valence": -2.8, "conduction": 3.71}}, "TASK": {"4H-SiC": {"valence": 0.0, "conduction": 2.96}, "amorphous Al₂O₃": {"valence": -2.29, "conduction": 3.83}}, "r²SCAN": {"4H-SiC": {"valence": 0.0, "conduction": 2.6}, "amorphous Al₂O₃": {"valence": -2.04, "conduction": 2.34}}, "G₀W₀ from HSE06, in the bulk crystal, on HSE06's scale, with no like correction to the defect's levels": {"known_error": "G₀W₀'s edges aren't shown to be better than the hybrids'. It has no vertex terms or vibrations, its gap of Si is 1.41 eV, or 26% over the 1.12 measured at room temperature, and a start from r²SCAN made seven crystals' gaps 6 to 15% narrower.", "4H-SiC": {"valence": -0.68, "conduction": 3.01}}}, "binding_energy_eV": {"against a free NH₂ radical": {"with both in charge 0": {"HSE06": 2.17, "HISS": 2.21, "r²SCAN": 1.95}, "at the valence edge": {"HSE06": 2.17, "HISS": 2.21, "r²SCAN": 1.95}, "at mid-gap": {"HSE06": 1.87, "HISS": 2.08, "r²SCAN": 1.59}, "at the conduction edge": {"HSE06": 0.3, "HISS": 0.25, "r²SCAN": 0.29}}}, "reaction_energy_at_mid-gap_eV": {"exchanging atoms with N₂ molecules and H₂ molecules": {"HSE06": -0.39, "HISS": -0.73, "r²SCAN": -0.1}, "from NH₃, giving off 1/2 H₂": {"HSE06": 0.72, "HISS": 0.5, "r²SCAN": 0.89}}, "effect on the gap of 4H-SiC": {"bare, it has a deep level in the gap; with the passivant, it is neutral across the gap": ["HSE06", "HISS", "r²SCAN"]}, "lowest_held_charges_as_the_Fermi_level_rises_through_that_gap": {"bare": {"HSE06": ["0", "−1"], "HISS": ["0", "−1"], "TASK": ["0", "−1"], "r²SCAN": ["0", "−1"]}, "passivated": {"HSE06": ["0"], "HISS": ["0"], "r²SCAN": ["0"]}}, "charge_transition_levels_eV": {"bare": {"+1/0": {"HSE06": -0.11, "HISS": -0.06, "TASK": -0.37}, "0/−1": {"HSE06": 1.27, "HISS": 1.71, "TASK": 0.77, "r²SCAN": 0.94}}, "passivated": "No deep level was found."}, "agreement_of_the_functionals": {"spread_of_the_binding_energy_at_mid-gap": "0.49 eV, or 26% of HSE06's binding energy", "all_give_the_reaction_with_the_elements_one_sign": true, "all_give_one_effect_on_the_gap": true}, "bare_at_mid-gap_in_HSE06": [{"charge": "−1", "net_spin_moment_mu_B": 0, "atoms": [{"atom": "C14", "bonds_angstrom": {"Si28": 1.824, "Si26": 1.85, "Si29": 1.853, "Al261": 2.332}, "bond_angles_degrees": [72.5, 107.5, 108.7, 108.9, 114.3, 134.2], "iao_charge": -1.11, "iao_charge_in_the_clean_stack": -0.97}], "new_bonds_angstrom": {"C14–Al261": 2.33, "O256–Al261": 2.27}, "largest_move_of_a_host_atom_angstrom": {"within 5 Å": 0.64, "beyond": 0.22}, "localised_orbitals": [{"eV": 0.4, "spin": "both", "filling": 1.0, "share_on_the_near_atoms": 0.59, "largest_shares": {"C14": 0.23, "C3": 0.05, "O168": 0.04}}], "included_correction_for_periodic_images_eV": 0.11}], "passivated_in_HSE06": [{"charge": "0", "net_spin_moment_mu_B": 0, "atoms": [{"atom": "N286", "bonds_angstrom": {"H287": 1.014, "H288": 1.015, "C14": 1.48, "Al261": 1.978}, "bond_angles_degrees": [99.1, 105.4, 107.4, 108.0, 113.7, 121.7], "iao_charge": -0.54}, {"atom": "H287", "bonds_angstrom": {"N286": 1.014}, "iao_charge": 0.3}, {"atom": "H288", "bonds_angstrom": {"N286": 1.015}, "iao_charge": 0.3}, {"atom": "C14", "bonds_angstrom": {"N286": 1.48, "Si28": 1.87, "Si29": 1.889, "Si26": 1.889}, "bond_angles_degrees": [97.7, 104.7, 111.4, 112.4, 114.0, 115.4], "iao_charge": -0.69, "iao_charge_in_the_clean_stack": -0.97}, {"atom": "O159", "bonds_angstrom": {"Si144": 1.625, "Al197": 1.795}, "bond_angles_degrees": [127.0], "iao_charge": -0.9, "iao_charge_in_the_clean_stack": -0.86}, {"atom": "Al221", "bonds_angstrom": {"O154": 1.834, "O223": 1.841, "O238": 1.941, "O155": 1.978, "O199": 1.983}, "iao_charge": 1.31, "iao_charge_in_the_clean_stack": 1.28}, {"atom": "Al193", "bonds_angstrom": {"O180": 1.749, "O240": 1.761, "O190": 1.769, "O266": 1.817}, "bond_angles_degrees": [88.8, 100.4, 101.8, 106.4, 107.0, 146.2], "iao_charge": 1.36, "iao_charge_in_the_clean_stack": 1.32}, {"atom": "O256", "bonds_angstrom": {"Al176": 1.845, "Al249": 1.879, "Al183": 1.957}, "bond_angles_degrees": [90.7, 101.1, 145.8], "iao_charge": -0.91, "iao_charge_in_the_clean_stack": -0.88}], "new_bonds_angstrom": {"C14–N286": 1.48, "O156–Al248": 2.1, "O166–Al249": 2.28, "O170–Al244": 2.17, "O178–Al251": 2.07, "Al183–O256": 1.96, "Al186–O272": 2.19, "Al197–O278": 2.19, "Al261–N286": 1.98, "N286–H287": 1.01, "N286–H288": 1.02}, "broken_bonds_angstrom": {"O159–Al221": 2.7, "Al193–O256": 3.15, "Al197–O238": 2.36}, "largest_move_of_a_host_atom_angstrom": {"within 5 Å": 0.83, "beyond": 0.45}, "included_correction_for_periodic_images_eV": 0.0, "near_atoms_angstrom": {"N286": [0.05, -0.27, -0.2], "H287": [0.91, 0.25, -0.31], "H288": [-0.65, 0.25, -0.72], "C14": [-0.32, -0.23, 1.23], "Al261": [0.67, -2.05, -0.81], "Si29": [0.11, 1.53, 1.78], "Si28": [0.93, -1.48, 1.85], "O173": [-0.79, 2.47, -0.38], "O168": [2.42, -1.19, -0.33], "O256": [1.59, 0.9, -2.02], "O190": [-1.9, 0.72, -1.85], "Si26": [-2.08, -0.76, 1.63], "Al249": [1.07, 2.39, -1.0], "C4": [1.73, 2.05, 0.96], "O266": [-0.97, -2.01, -1.8], "C3": [2.59, -0.93, 1.1], "Al193": [-1.1, -0.53, -2.83], "Al246": [-3.33, 0.17, -0.97], "Al176": [2.7, -0.58, -2.12], "Si19": [3.0, 0.85, 1.61], "Al224": [-1.64, 2.56, -2.07], "C44": [0.08, 1.51, 3.62], "O240": [-0.33, 0.48, -4.05], "C41": [-2.07, -0.72, 3.52], "Al183": [2.57, 1.76, -3.48], "O180": [-2.27, -1.02, -4.04], "O223": [1.35, 2.1, -8.73], "O199": [3.79, 0.4, -8.78], "O238": [3.63, 3.41, -8.92], "Al221": [2.85, 1.84, -9.76], "O154": [2.82, 0.42, -10.92], "O155": [1.89, 3.15, -10.89], "Al197": [-5.69, 4.47, -10.05], "O159": [5.01, 2.96, -10.94], "Si144": [5.2, 3.02, 11.72]}}], "hydrogen's_vibrations_in_r²SCAN": {"charge": "0", "stretches_with_only_that_bond's_atoms_moving_per_cm": [{"bond": "N286–H288", "length_angstrom": 1.017, "with_H": {"harmonic": 3350, "anharmonic_fundamental": 3134}, "with_D": {"harmonic": 2448, "anharmonic_fundamental": 2333}}]}, "higher_forms_with_the_passivant": {"charge 0": {"r²SCAN": [{"eV_higher": 0.95, "net_spin_moment_mu_B": 0, "new_bonds_angstrom": {"C14–N286": 1.49, "O156–Al248": 2.12, "O170–Al244": 2.21, "O178–Al251": 1.89, "Al183–O256": 1.93, "Al186–O272": 2.18, "Al249–N286": 2.12, "N286–H287": 1.01, "N286–H288": 1.01}, "broken_bonds_angstrom": {"O159–Al221": 2.64, "O178–Al183": 2.54, "Al193–O256": 2.96}}]}}, "charges_tried_and_not_held_with_the_passivant": {"r²SCAN": {"+2": "a hole lay in the stack's own filled states, wholly or in part", "+1": "a hole lay in the stack's own filled states, wholly or in part"}}, "run_times": ["r²SCAN relaxation in our DFT code, 7 runs (284 to 285 atoms): 49 to 166 s each on 16 vCPUs (AMD EPYC, Intel Xeon).", "search of the defect's forms with the learned potential PET-MAD, 3 runs (284 to 287 atoms): 464 to 1,095 s each on 16 vCPUs (AMD EPYC).", "r²SCAN single point with a search for lower states in our DFT code, 4 runs (284 to 285 atoms): 80 to 241 s each on 16 vCPUs (AMD EPYC, Intel Xeon).", "r²SCAN rough single points on the proposed forms in our DFT code, 4 runs (284 to 287 atoms): 29 to 188 s each on 16 vCPUs (AMD EPYC 9755, Intel Xeon, Intel Xeon 6975P-C).", "HSE06 relaxation in our DFT code, 4 runs (284 to 285 atoms): 221 to 418 s each on 16 vCPUs (AMD EPYC, Intel Xeon).", "HSE06 single point with a search for lower states in our DFT code, 4 runs (284 to 285 atoms): 27 to 33 s each on one H200.", "HISS single point with a search for lower states in our DFT code, 4 runs (284 to 285 atoms): 41 to 77 s each on one H200.", "TASK single point with a search for lower states in our DFT code, 4 runs (284 to 285 atoms): 85 to 245 s each on 16 vCPUs (AMD EPYC, Intel Xeon).", "r²SCAN relaxation in our DFT code, 9 runs (285 to 287 atoms): 11 to 18 s each on one H100.", "relaxations with a learned potential, and not DFT, 2 runs (287 atoms): 5 to 17 s each on one shared H100.", "r²SCAN single point with a search for lower states in our DFT code (287 atoms): 11 s on one H100.", "HSE06 relaxation in our DFT code (287 atoms): 18 s on one H100.", "HSE06 single point with a search for lower states in our DFT code (287 atoms): 31 s on one H100.", "HISS single point with a search for lower states in our DFT code (287 atoms): 46 s on one H100.", "r²SCAN displacements of hydrogen in our DFT code (287 atoms): 265 s on 16 vCPUs (AMD EPYC 9755)."]}